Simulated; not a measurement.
{"formula": "Y2ZnTe4", "space_group": "Pnma", "property": "electric field gradients and quadrupole couplings", "method": {"name": "r²SCAN+rVV10", "program": "dft", "known_error": "In our tests on 74 crystals, 83 quadrupole couplings of various elements lay typically 10% from the measured ones, and within 25% four times in five, though small ones can be far off."}, "notes": ["The gradients are for atoms at rest. Vzz is the tensor's principal value of largest size. A coupling is the size of eQVzz/h, for the isotope's tabulated quadrupole moment Q (Stone, IAEA, INDC(NDS)-0833, 2021). A site's number counts its element's sites in the structure's order.", "Spin–orbit coupling is left out, which can move the gradients at and beside Te. In our tests it moved some heavy elements' by next to nothing, and Bi's in Bi₂Se₃ by over half.", "The remaining notes are on the crystal's structure and ground state.", "The gap in r²SCAN+rVV10 is typically 20 to 30% too narrow, by our tests.", "With spin–orbit coupling a gap in r²SCAN+rVV10 is usually too narrow, so it needn't be nearer the real one than the gap without."], "caution": "Some of these results are doubtful; see the notes after them.", "structure": {"cell": {"a": 15.11, "b": 8.724, "c": 7.086}, "sites": [["Y", "4a", 0, 0, 0], ["Y", "4c", 0.2437, 0.25, 0.5037], ["Zn", "4c", 0.4124, 0.25, 0.8951], ["Te", "4c", 0.0762, 0.25, 0.7449], ["Te", "4c", 0.4116, 0.25, 0.2636], ["Te", "8d", 0.1674, 0.5051, 0.2475]], "relaxed_in": "r²SCAN+rVV10", "starting_structure": "a guess, made by putting other elements into another crystal's structure, and relaxing or resizing it with learned potentials"}, "values": {"sites": {"Y1": {"Vzz_1e21_V_per_m2": 1.35, "asymmetry": 0.9}, "Y2": {"Vzz_1e21_V_per_m2": 1.3, "asymmetry": 0.18}, "Zn": {"Vzz_1e21_V_per_m2": 0.45, "asymmetry": 0.54, "Vzz_axis": "towards a neighbouring Te", "isotope": "67Zn", "quadrupole_coupling_size_MHz": 1.33, "highest_NQR_line_MHz": 0.378}, "Te1": {"Vzz_1e21_V_per_m2": 15.6, "asymmetry": 0.47}, "Te2": {"Vzz_1e21_V_per_m2": 18.1, "asymmetry": 0.19}, "Te3": {"Vzz_1e21_V_per_m2": 15.8, "asymmetry": 0.33}}}, "ground_state": {"method": "r²SCAN+rVV10", "program": "dft", "energy_above_hull_meV_per_atom": 40, "magnetic_order": "none"}, "notes_on_the_results": {"notes": ["Where the asymmetry is near 1, Vzz's sign and axis say little.", "The remaining notes are on the crystal's structure and ground state.", "The ground state's band edges weren't searched for again with spin–orbit coupling, so its gap with that may be too wide."]}, "run_times": {"this_property": ["r²SCAN+rVV10 single point with electric field gradients (28 atoms, 48 k-points): 40 s on 16 vCPUs (Intel Xeon)."]}}